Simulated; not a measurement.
{"formula": "LiUS2", "space_group": "R-3m", "property": "magnetic ground state among collinear orders", "method": {"name": "r²SCAN", "program": "dft", "known_error": "On compounds of Ce, Yb and the actinides in our tests, it told rightly whether a magnet has a net moment or is an antiferromagnet in 29 of 41, and gave moments to 30 of 43 that have no magnetic order. Its competing phases and elements may have used any of our builds. Put on one zero, their energies agreed within 0.13 meV per atom in nine of ten, but about one magnetic run in fifty ended in another state."}, "notes": ["The moments are spins alone, and a site's is that within a sphere whose radius is about 0.4 of its atom's shortest bond.", "The values with spin–orbit coupling rest on a further run, with no atom moved and the spins started along c. All the others leave it out. A small change in an actinide's spin doesn't show that the coupling matters little.", "A partly filled 5f shell has several states in r²SCAN, and a calculation can end in one that is up to 0.1 eV per atom above the lowest, with another gap and another ranking of the magnetic orders.", "The moments on uranium are the spins alone, without the orbital moment, which opposes the spin and is usually as large or larger. The real moments on uranium, and their order, may be quite different, or they may vanish.", "r²SCAN puts the filled 5f levels of uranium too high and the empty ones too low, which can close a gap.", "The ground state's two gaps alone don't show whether spin–orbit coupling has inverted the bands.", "r²SCAN can give a metal moments that are too large, or that the real one lacks, and can choose the wrong order."], "caution": "Some of these results are doubtful; see the notes after them.", "values": {"magnetic_order": "antiferromagnetic", "kind_of_order_is_decided_in_this_method": true, "net_moment_μB_per_formula_unit": 0.0, "site_moments_μB": {"U": [2.44, -2.44]}, "with_spin_orbit": {"sizes_of_spin_moments_μB": {"U": 2.3}}, "without_it_on_the_same_k_points": {"sizes_of_spin_moments_μB": {"U": 2.44}}, "list_of_orders": [{"order": "the ground state's order (spins opposed in none of the U–U pairs at 3.94 Å and all at 6.70 Å)", "energy_meV_per_magnetic_atom": -5.2}, {"order": "spins opposed in none of the U–U pairs at 3.94 Å and half at 6.70 Å", "energy_meV_per_magnetic_atom": -2.6}, {"order": "parallel spins", "energy_meV_per_magnetic_atom": 0}, {"order": "spins opposed in 1/3 of the U–U pairs at 3.94 Å and 5/6 at 6.70 Å", "energy_meV_per_magnetic_atom": 44}]}, "structure": {"cell": {"a": 3.924, "c": 18.925}, "sites": [["Li", "3a", 0, 0, 0], ["U", "3b", 0, 0, 0.5], ["S", "6c", 0, 0, 0.253]], "relaxed_in": "r²SCAN", "starting_structure": "a calculated one from the Alexandria database"}, "ground_state": {"method": "r²SCAN", "program": "dft", "energy_above_hull_meV_per_atom": 41}, "notes_on_the_results": {"notes": ["By their coarse meshes of k-points, the list's energies can be several meV off.", "Spins are parallel out to 3.92 Å, and opposed in all of the U–U pairs at 6.70 Å and in none at 6.80 Å. The spins form alternating (001) layers, 6.3 Å apart.", "This is the lowest state found from nine collinear starts. The list's distances and energies, per U, are from rougher runs with fewer k-points, on the structure relaxed from parallel spins. With the two compared states relaxed and with the full k-points, this state lies 6.7 meV per U below parallel spins. The list leaves out further states, from +70 up.", "The ground state's bands, in r²SCAN, touch or overlap only slightly, and that functional can close a real gap."]}}